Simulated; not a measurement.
{"material": "amorphous SiO₂/largely crystalline HfO₂ with an oxide layer of 75% Sn and 25% Lu", "family": "dipole layers between amorphous silica and largely crystalline hafnia", "design": {"dopant": "Lu", "codopant": "Sn", "share": 75}, "added_cations_1e14_per_cm2": {"Lu": 1.81, "Sn": 5.44}, "method": "Learned potentials made this structure. NEP89 quenched the two films, and PET-MAD relaxed them, and then, with every mass set to 25 u, melted the middle of the stack at 5000 K, held it at 3200 K for 4.5 ps, cooled it to 1400 K in 9 ps and then to 100 K, and relaxed it. r²SCAN at 500 eV (PAW, Γ point, dipole correction) then relaxed it for up to 12 steps, towards 0.12 eV/Å. Atoms tagged 0 stayed where the potentials put them, and those tagged 2 moved as one body. The undoped stacks' and crystalline oxides' values were calculated beforehand in the DFT code, with the same PAW files. A threshold shift is the vacuum step of a blank, which is the same stack with a layer of HfO₂, less this stack's.", "check_against_measurements": "This method missed its check: for six elements, differences between mean shifts were 0.32 V off, where 0.25 was allowed and predicting no change gives 0.44. That supports a large change's direction, and not its size. The other quantities are unchecked. No measured shift was compared for Lu. No measured shift was compared for Sn.", "limits": "There is no silicon channel, gate metal or fixed charge, and the layer was put at the interface by hand. The potentials have no explicit long-range electrostatics. PET-MAD's energies favour large dipoles more than r²SCAN's do, so it probably exaggerates differences between layers. The slab's free faces can set its gap. The melt's height is fixed by an assumed volume for each oxide, which the added thickness mostly repeats.", "note": "This is one small glass. Its step scatters from glass to glass by 0.6 to 1.2 V, depending on the layer, so only the mean of many is a prediction. A state's shares are as the DFT code divides it among the atoms, and another division would give other shares.", "zero_of_the_shifts": "The blank only adds HfO₂ to HfO₂, which should shift nothing, yet its vacuum step lies 0.26 ± 0.05 V from that of the stack with no layer, for an unknown cause. So the zero of these shifts is unsure by about that much, and those from the blank were mostly more negative than the measured ones. This layer's mean shift is negative from the blank and positive from the stack with no layer, so the calculation doesn't show which way it moves a threshold.", "threshold_shift_of_all_cells_V": {"mean": -0.09, "standard_error": 0.071, "cells": 122, "mean_from_the_stack_with_no_layer": 0.162}, "r2SCAN": {"vacuum_step_hafnia_less_silica_eV": 0.717, "slab_gap_eV": 0.652, "highest_filled_state_shares": {"O": 0.94, "Si": 0.0, "Hf": 0.04, "Lu": 0.0, "Sn": 0.01}, "lowest_empty_state_shares": {"O": 0.53, "Si": 0.04, "Hf": 0.02, "Lu": 0.01, "Sn": 0.39}, "threshold_shift_V": -2.105, "largest_force_left_eV_per_angstrom": 0.608, "dopants": {"Lu": {"effective_coordination_number": 4.53, "oxygen_bond_angstrom": 2.183, "share_of_its_oxygens_on_Si": 0.88, "share_of_its_oxygens_on_Hf": 0.25}, "Sn": {"effective_coordination_number": 4.64, "oxygen_bond_angstrom": 2.032, "share_of_its_oxygens_on_Si": 0.37, "share_of_its_oxygens_on_Hf": 0.67}}, "Si_O_Si_bridges": 38, "oxygens_on_one_Si": 20, "O_O_bonds": 0}, "structure_from_the_learned_potentials": {"cell_angstrom": [10.5, 10.5, 29.0], "elements": "O O O Si O O Si Si O O O O O O Si O O Si Si O O O Si O O Si Si Si Si O O O Si Si O O O O O O O O O Si O Si O O O O O O Si Si Si O Si O Si O Si O O Si O Si Si O O O O O O O Hf O O O Hf O O O Hf O O O O Hf Hf Hf O Hf Hf Hf O Hf Hf O Hf O Hf Hf O O O Hf Hf O O O O O Hf O O O Hf O O O Hf Hf O Hf O Hf Hf O O O O O O O O O Hf O O O O O O O O O O O O Lu Sn O O O Lu O O O Sn O O O Sn O Sn Sn Sn", "tags": "00101011101100111000011000001111010101111000110011001100011111110000110021212221121112122211212111211121221221111212221222212111111222112222121211111111111111111111111", "positions_angstrom": [[1.993, 1.491, 8.717], [4.124, 2.274, 7.32], [1.503, 9.818, 11.918], [9.264, 4.665, 5.795], [8.557, 8.748, 9.772], [5.684, 2.677, 5.288], [4.873, 10.225, 9.387], [2.835, 5.198, 10.036], [7.147, 0.208, 12.702], [8.797, 4.752, 7.35], [8.238, 0.738, 10.247], [1.409, 5.741, 9.46], [2.145, 7.383, 7.78], [10.11, 0.345, 8.472], [5.764, 5.468, 9.895], [9.596, 0.349, 12.574], [3.247, 3.609, 9.627], [0.971, 0.713, 7.709], [4.201, 2.12, 5.714], [4.209, 0.537, 5.352], [8.827, 8.846, 5.805], [2.908, 2.852, 14.323], [8.706, 10.221, 9.081], [0.707, 1.694, 6.426], [6.186, 9.282, 5.785], [2.077, 8.446, 6.547], [9.853, 7.606, 6.115], [4.667, 9.713, 6.173], [4.508, 2.612, 14.506], [4.158, 9.849, 12.69], [3.449, 1.12, 17.966], [9.182, 5.069, 11.773], [0.854, 7.152, 8.744], [9.223, 3.551, 11.188], [7.365, 2.613, 7.419], [6.462, 4.591, 8.714], [4.688, 10.034, 7.761], [3.459, 9.849, 10.134], [2.383, 7.467, 11.769], [0.678, 8.191, 9.96], [2.801, 1.456, 11.797], [10.065, 7.369, 7.741], [2.804, 2.816, 5.141], [7.881, 3.848, 8.337], [5.173, 1.255, 9.818], [0.073, 0.402, 15.687], [1.689, 9.894, 7.152], [1.978, 3.761, 7.418], [0.106, 2.766, 11.262], [6.715, 6.748, 10.06], [3.549, 8.567, 5.872], [7.71, 10.076, 7.808], [3.038, 10.345, 11.628], [2.837, 6.26, 12.728], [2.926, 2.761, 8.287], [8.186, 3.61, 5.122], [1.425, 3.113, 6.033], [5.994, 9.223, 9.989], [8.287, 1.0, 11.861], [10.121, 1.85, 15.042], [7.174, 8.237, 10.519], [8.12, 2.616, 12.012], [5.192, 1.951, 13.198], [1.007, 8.305, 11.555], [9.304, 6.249, 5.379], [7.235, 2.443, 5.797], [7.643, 9.903, 6.198], [7.726, 0.898, 5.506], [8.735, 3.575, 9.636], [2.769, 4.982, 11.656], [0.268, 4.088, 5.462], [0.856, 7.983, 5.564], [8.354, 4.84, 23.825], [9.802, 4.79, 20.186], [1.81, 3.088, 23.449], [7.322, 7.584, 17.811], [8.352, 1.341, 23.821], [0.338, 10.089, 22.064], [9.725, 8.338, 22.35], [4.336, 1.332, 20.253], [4.76, 6.593, 18.023], [0.336, 3.09, 22.062], [5.561, 10.37, 13.975], [0.49, 4.194, 16.521], [1.787, 6.171, 18.931], [3.061, 10.096, 21.866], [6.068, 6.644, 15.721], [1.81, 10.089, 23.451], [1.811, 6.587, 23.445], [7.061, 6.588, 23.453], [5.297, 3.959, 14.885], [3.591, 2.973, 19.428], [4.476, 8.34, 22.348], [3.401, 10.14, 19.591], [3.105, 8.34, 23.817], [5.498, 8.28, 17.032], [5.19, 5.001, 16.726], [6.842, 2.071, 19.18], [7.057, 3.088, 23.45], [9.45, 8.177, 20.206], [6.024, 1.538, 17.525], [8.172, 3.332, 19.791], [0.662, 1.339, 23.877], [0.564, 3.955, 13.651], [3.105, 4.838, 23.816], [9.724, 1.339, 22.35], [0.383, 1.472, 18.924], [5.913, 8.342, 23.878], [5.586, 3.087, 22.06], [7.462, 1.856, 16.246], [9.794, 9.678, 15.067], [1.686, 6.153, 13.916], [8.585, 9.06, 13.597], [3.063, 6.59, 21.862], [4.736, 1.297, 15.521], [5.589, 6.59, 22.063], [4.472, 1.338, 22.35], [0.664, 4.841, 23.875], [4.471, 9.213, 15.411], [8.312, 10.089, 21.866], [7.06, 10.089, 23.45], [9.722, 4.839, 22.35], [8.355, 8.339, 23.823], [0.384, 4.88, 18.477], [0.664, 8.336, 23.876], [3.522, 6.58, 19.622], [8.076, 6.356, 16.257], [10.497, 0.503, 17.281], [4.212, 8.366, 20.239], [1.551, 0.109, 19.668], [7.254, 5.116, 19.648], [8.311, 6.589, 21.867], [0.339, 6.588, 22.056], [5.912, 4.838, 23.874], [5.863, 10.094, 17.769], [9.463, 6.156, 17.796], [4.476, 4.838, 22.346], [5.91, 1.338, 23.876], [3.058, 3.084, 21.863], [3.103, 1.34, 23.825], [4.168, 4.767, 20.169], [8.308, 3.092, 21.866], [9.453, 3.109, 18.127], [5.591, 10.09, 22.057], [10.31, 7.775, 12.5], [7.279, 4.585, 16.849], [9.51, 1.602, 20.253], [3.248, 5.078, 16.296], [4.205, 5.948, 9.55], [0.864, 1.87, 12.938], [8.935, 3.19, 16.125], [4.826, 3.312, 17.852], [8.846, 4.786, 14.919], [5.633, 4.531, 11.224], [4.606, 2.591, 11.241], [6.971, 9.203, 14.786], [7.451, 8.159, 12.089], [3.411, 8.96, 17.822], [6.172, 5.613, 13.31], [8.898, 7.156, 14.505], [1.635, 3.13, 19.012], [1.677, 0.306, 15.225], [1.866, 4.413, 15.12], [4.281, 6.349, 13.355], [3.204, 10.397, 16.4], [8.342, 6.768, 19.536], [9.992, 5.766, 13.44]]}, "structure_after_r2SCAN": {"cell_angstrom": [10.5, 10.5, 29.0], "elements": "O O O Si O O Si Si O O O O O O Si O O Si Si O O O Si O O Si Si Si Si O O O Si Si O O O O O O O O O Si O Si O O O O O O Si Si Si O Si O Si O Si O O Si O Si Si O O O O O O O Hf O O O Hf O O O Hf O O O O Hf Hf Hf O Hf Hf Hf O Hf Hf O Hf O Hf Hf O O O Hf Hf O O O O O Hf O O O Hf O O O Hf Hf O Hf O Hf Hf O O O O O O O O O Hf O O O O O O O O O O O O Lu Sn O O O Lu O O O Sn O O O Sn O Sn Sn Sn", "tags": "00101011101100111000011000001111010101111000110011001100011111110000110021212221121112122211212111211121221221111212221222212111111222112222121211111111111111111111111", "positions_angstrom": [[1.993, 1.491, 8.717], [4.124, 2.274, 7.32], [1.644, 9.972, 11.84], [9.264, 4.665, 5.795], [8.543, 8.92, 10.019], [5.684, 2.677, 5.288], [4.913, 10.274, 9.351], [2.915, 5.276, 9.972], [7.406, 0.05, 12.481], [8.797, 4.752, 7.35], [8.255, 0.938, 10.127], [1.441, 5.783, 9.495], [2.145, 7.383, 7.78], [10.11, 0.345, 8.472], [5.883, 5.63, 9.848], [9.796, 0.4, 12.385], [3.29, 3.688, 9.574], [0.971, 0.713, 7.709], [4.201, 2.12, 5.714], [4.209, 0.537, 5.352], [8.827, 8.846, 5.805], [3.456, 3.13, 13.895], [8.695, 10.288, 9.081], [0.707, 1.694, 6.426], [6.186, 9.282, 5.785], [2.077, 8.446, 6.547], [9.853, 7.606, 6.115], [4.667, 9.713, 6.173], [5.032, 2.845, 14.157], [4.346, 10.011, 12.552], [3.943, 1.327, 17.553], [9.326, 5.153, 11.667], [0.854, 7.152, 8.744], [9.372, 3.617, 11.112], [7.365, 2.613, 7.419], [6.444, 4.51, 8.83], [4.688, 10.034, 7.761], [3.489, 9.901, 10.046], [2.453, 7.618, 11.515], [0.697, 8.336, 9.828], [3.0, 1.577, 11.634], [10.065, 7.369, 7.741], [2.804, 2.816, 5.141], [7.881, 3.848, 8.337], [5.233, 1.303, 9.765], [0.445, 0.539, 15.422], [1.689, 9.894, 7.152], [1.978, 3.761, 7.418], [0.274, 2.875, 11.052], [6.833, 6.891, 9.706], [3.549, 8.567, 5.872], [7.71, 10.076, 7.808], [3.189, 10.46, 11.534], [2.984, 6.518, 12.54], [2.926, 2.761, 8.287], [8.186, 3.61, 5.122], [1.425, 3.113, 6.033], [5.987, 9.278, 10.06], [8.458, 1.052, 11.74], [10.408, 1.955, 14.795], [7.131, 8.25, 10.535], [8.36, 2.658, 12.028], [5.641, 2.054, 12.863], [1.096, 8.502, 11.39], [9.304, 6.249, 5.379], [7.235, 2.443, 5.797], [7.643, 9.903, 6.198], [7.726, 0.898, 5.506], [8.755, 3.612, 9.618], [3.001, 5.151, 11.599], [0.268, 4.088, 5.462], [0.856, 7.983, 5.564], [9.016, 5.12, 23.465], [10.37, 5.088, 19.796], [2.471, 3.368, 23.089], [7.787, 7.809, 17.268], [9.013, 1.621, 23.46], [1.0, 10.369, 21.703], [10.386, 8.618, 21.99], [4.962, 1.645, 19.823], [5.284, 6.856, 17.545], [0.998, 3.37, 21.702], [5.792, 10.545, 13.797], [1.002, 4.368, 16.176], [2.394, 6.35, 18.538], [3.723, 10.376, 21.506], [6.545, 6.672, 15.036], [2.472, 10.369, 23.091], [2.472, 6.867, 23.084], [7.723, 6.868, 23.092], [5.836, 4.258, 14.354], [4.034, 3.314, 19.275], [5.138, 8.62, 21.987], [4.019, 10.398, 19.285], [3.766, 8.621, 23.457], [6.051, 8.608, 16.635], [5.596, 5.184, 16.425], [7.375, 2.354, 18.773], [7.719, 3.368, 23.089], [10.108, 8.425, 19.779], [6.28, 1.749, 17.321], [8.704, 3.562, 19.468], [1.323, 1.62, 23.517], [0.955, 4.061, 13.352], [3.766, 5.118, 23.455], [10.386, 1.619, 21.99], [0.936, 1.697, 18.604], [6.575, 8.622, 23.517], [6.248, 3.368, 21.699], [7.704, 1.995, 15.949], [10.088, 9.793, 14.902], [1.862, 6.361, 13.732], [8.868, 9.167, 13.544], [3.725, 6.87, 21.501], [5.163, 1.573, 15.198], [6.251, 6.87, 21.703], [5.133, 1.618, 21.989], [1.325, 5.121, 23.515], [4.723, 9.446, 15.167], [8.974, 10.369, 21.506], [7.721, 10.369, 23.089], [10.384, 5.119, 21.99], [9.016, 8.619, 23.463], [0.985, 5.088, 18.097], [1.325, 8.616, 23.516], [4.094, 6.878, 19.262], [8.565, 6.44, 16.058], [11.1, 0.591, 17.002], [4.862, 8.627, 19.866], [2.181, 0.48, 19.396], [7.827, 5.374, 19.308], [8.973, 6.869, 21.507], [1.0, 6.868, 21.695], [6.574, 5.119, 23.514], [6.156, 10.274, 17.638], [10.02, 6.355, 17.436], [5.137, 5.118, 21.985], [6.572, 1.618, 23.516], [3.719, 3.364, 21.502], [3.765, 1.62, 23.465], [4.779, 5.086, 19.809], [8.97, 3.372, 21.505], [9.945, 3.307, 17.767], [6.252, 10.37, 21.696], [10.399, 7.952, 12.308], [7.651, 4.742, 16.605], [10.075, 1.88, 19.903], [3.748, 5.362, 15.777], [4.31, 5.994, 9.499], [1.056, 1.957, 12.711], [9.198, 3.278, 15.89], [5.186, 3.578, 17.551], [9.164, 4.826, 14.628], [5.932, 4.994, 11.39], [4.711, 2.742, 11.099], [7.213, 9.367, 14.757], [7.157, 7.767, 12.141], [3.676, 9.124, 17.596], [6.237, 6.116, 13.144], [9.208, 7.24, 14.271], [2.128, 3.384, 18.701], [2.002, 0.439, 14.822], [2.323, 4.518, 14.78], [4.424, 6.833, 13.111], [3.39, 10.502, 16.194], [9.068, 6.899, 19.354], [10.306, 5.807, 13.262]]}, "run_times": ["melt and quench of 2 cells with the learned potential PET-MAD, 64 runs (167 atoms): 2,305 to 6,877 s each on 4 vCPUs (AMD EPYC, Intel Xeon).", "r²SCAN relaxation, 128 runs (167 atoms): 154 to 1,148 s each on 16 vCPUs (AMD EPYC, Intel Xeon).", "HSE06 single point, 4 runs (167 atoms): 559 to 958 s each on 16 vCPUs (AMD EPYC, Intel Xeon)."]}